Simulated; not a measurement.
{"fragment": "WO(OH)", "formula": "WHO2", "face": "tetragonal WSi₂(112)", "about": "Part of a network of reactions for the thermal atomic layer deposition of WSi2 on itself. The slab was cut from the crystal at rev-vdW-DF2's lattice (a = 3.226, c = 7.858 Å), and is 8.4 Å thick, with its lowest 57% of atoms held and Si outermost. In rev-vdW-DF2 it had the lowest surface energy of 19 endings of 9 low-index faces that aren't polar, each in its smallest cell, at chemical potentials midway between those of the film's equilibria with its two neighbouring solids. In rev-vdW-DF2's tests of this slab with Cl, CO and an adatom, a finer k-mesh than the energies' moved an energy of adsorption by up to 0.005 eV (0.3%), a wider cell (where the site was the same) by 0.04 eV (2.4%), and more held layers by 0.09 eV (5.5%), where the percentages are of those energies' mean size. Its outer atoms shift off their symmetric places, in patterns that lie within 0.02 eV a cell of one another. The film is taken to be this form of the crystal, though it may grow in another, or be amorphous.", "method": "Plane-wave PAW DFT. rev-vdW-DF2 made the structures and vibrations, from starts that learned potentials proposed, and r²SCAN+rVV10, optB88-vdW and RPBE are single points on those structures. optB88-vdW is close kin to rev-vdW-DF2, so their agreement shows little, and RPBE has no dispersion, so it binds large fragments too weakly. A star marks what is adsorbed. Each fragment is alone in its cell on a clean face, where a film that grows is crowded and rough. Energies are electronic, with no zero-point energy unless they say so. The slab is W24Si60, with its lowest 48 atoms held, in a cell of 1.24 nm² by 25 Å, with a dipole correction. Its k-mesh is 2×2 shifted for structures and 3×3 for energies, which are extrapolated from a Gaussian smearing of 0.2 eV. Each energy had a search for lower electronic states. rev-vdW-DF2's also tested for a magnet, and the other methods have spin only where it found one. Free molecules and solids were relaxed in rev-vdW-DF2 too, in cells and meshes of their own, and each method has one cutoff for them and the slab. Atoms count as bonded within 1.22 times the sum of their covalent radii plus 0.1 Å, and hollows of different stacking aren't told apart. Wavenumbers are with the slab held still, so by the reduced mass the stretch of a bond to one of its atoms is too low, by up to about half where that atom is much the lighter.", "search": "The learned potential PET-MAD relaxed 112 starts, which were made by docking it at random sites. It then tried 64 changes to the lowest. Another learned potential relaxed 144 more starts. DFT relaxed 5 of the proposed structures.", "known_errors": ["Against 9 binding energies of H, O and small molecules on Ru, Rh and Ir, derived from measurements, the mean absolute error was 0.33 eV (29% of the mean size) in rev-vdW-DF2, 0.49 (43%) in r²SCAN+rVV10, 0.33 (29%) in optB88-vdW and 0.29 (25%) in RPBE. In rev-vdW-DF2, all of them were too strong. RPBE's error is mostly that of NH₃ and two alkanes, which it binds too weakly or not at all. In rev-vdW-DF2, 7 differences between them of over 0.2 eV (0.61 on average) were 25% off, and 100% had the right sign. So rev-vdW-DF2 missed our pass mark (0.2 eV and 25%, with differences under 50% off and 85% right in sign). Trends between faces are barely tested. No measured case had a halogen, a precursor or a large ligand, or was on Mo or a compound.", "In all 26 whole reactions that were checked against tabulated enthalpies (of metal halides, carbonyls and RuO₄), all four methods put the way from the gaseous precursor to the film too far uphill, by a mean 1.6 to 1.9 eV a molecule (47% to 57% of the mean size). Their spread doesn't show this error, and how it's shared among the steps is unknown.", "A random 75 early fragments were searched again, about three times as hard and from another seed. In rev-vdW-DF2 that found a state over 0.1 eV lower (3% of a mean formation energy) in 6 of them, by at most 0.8 eV. The larger ones among them had had about 50 to 65 starts on PET-MAD, where later ones have 112."], "first_starts_that_became_something_else_on_PET-MAD": {"WO* + OH*": 2, "W* + OH* + O*": 2}, "formation_energy_eV": {"reaction": "W(solid) + 2 H2O(g) → WO(OH)* + 1.5 H2(g)", "rev-vdW-DF2": -1.55, "r²SCAN+rVV10": -1.71, "optB88-vdW": -1.71, "RPBE": -1.12, "range": "0.59 eV, 39% of their mean size (0.16 eV without RPBE)", "signs": "agree"}, "in_rev-vdW-DF2": {"bonded": "W to 5 Si and 2 W; O to 1 Si", "bonds_to_the_slab_Å": {"W1–Si(s)": [2.53, 2.56, 2.62, 2.66, 2.85], "W1–W(s)": [3.24, 3.33], "O4–Si(s)": [1.68]}, "own_bonds_Å": {"W1–O2": 1.9, "O2–H3": 0.97, "W1–O4": 1.96}, "bader_charge_e": -0.69, "bader_charges_e": {"W1": 1.16, "O2": -1.09, "H3": 0.58, "O4": -1.34}, "work_function_eV": {"clean": 4.63, "with_it": 4.54}, "d_band_centre_of_the_bonded_atoms_when_clean_eV": -0.31, "largest_move_of_a_slab_atom_Å": 0.16, "poses_and_their_eV_above_it_on_the_structures_mesh": [["W to 5 Si and 2 W; O to 1 Si", 0.0], ["W to 5 Si and 2 W; O to 1 Si", 0.35], ["W to 5 Si and 2 W; O to 1 Si", 0.43]], "structure_Å": "W1 0.00 0.00 0.84; O2 -0.12 0.94 2.48; H3 -0.77 1.55 2.85; O4 0.64 -1.74 1.47; Si(s) -0.04 0.03 -1.78; W(s) -0.82 2.50 -1.21; W(s) 2.40 -0.73 -1.21; Si(s) 1.54 1.61 -0.36; Si(s) -1.65 -1.61 -0.50; Si(s) -2.29 0.82 0.02; Si(s) 1.07 -2.52 0.05"}, "doubts": ["Some of these results are doubtful; see the notes after them."], "notes_on_the_results": {"doubts": ["In DFT 1 of its 5 starts didn't stay whole, and the lowest of those became WO* + OH*, so this minimum may be a high and short-lived one, whose energy is no guide to how strongly the face binds it."]}, "run_times": ["a search for a fragment's poses with the learned potential PET-MAD (88 atoms): 632 s on 16 vCPUs (AMD EPYC).", "relaxations with a learned potential, and not DFT (88 atoms): 33 s on one shared H100.", "rev-vdW-DF2 relaxation of a slab, 6 runs (84 to 88 atoms): 26 to 327 s each on 16 vCPUs (AMD EPYC, Intel Xeon).", "rev-vdW-DF2 single point on a slab, with a search for lower electronic states, 3 runs (84 to 88 atoms): 16 to 191 s each on 16 vCPUs (AMD EPYC).", "r²SCAN+rVV10 single point on a slab, with a search for lower electronic states, 2 runs (84 to 88 atoms): 82 to 170 s each on 16 vCPUs (AMD EPYC).", "optB88-vdW single point on a slab, with a search for lower electronic states, 2 runs (84 to 88 atoms): 29 to 44 s each on 16 vCPUs (AMD EPYC).", "RPBE single point on a slab, with a search for lower electronic states, 2 runs (84 to 88 atoms): 19 to 27 s each on 16 vCPUs (AMD EPYC).", "rev-vdW-DF2 force constants of an adsorbate by finite differences in the DFT code (88 atoms): 348 s on 16 vCPUs (AMD EPYC)."]}